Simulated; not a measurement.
{"formula": "C12H8CoN4", "space_group": "C2/c", "property": "refractive index and optical absorption", "method": {"name": "r²SCAN+rVV10 by independent particles, moved to HSE06's gap, without excitons, local fields, phonons or spin–orbit coupling", "program": "dft", "known_error": "We have no test on magnets, and in our tests on 54 other crystals with direct gaps over 1.2 eV, it missed the refractive index measured below the gap by 3% on average."}, "notes": ["In a magnet one shift for all transitions is crude, and those within an ion's own shell, which colour many such crystals, are missing.", "HSE06 can open a false gap in a magnetic chalcogenide, pnictide or intermetallic compound of V, Cr, Fe, Co or Ni that is really a metal, or make a real gap far too wide: in one of our tests three times the measured one.", "The onsets share the error of HSE06's gap. In our tests on 44 magnetic insulators of 3d metals, HSE06 missed the measured gap, mostly an edge of absorption, by 0.7 eV on average, and was usually too wide.", "The remaining notes are on the crystal's structure and ground state.", "Without a U, the gap in r²SCAN+rVV10 of a compound with moments on an open d shell can be several times too narrow.", "r²SCAN+rVV10 can choose the wrong magnetic order, or give one to a crystal that really has none."], "caution": "The crystal's structure or ground state is in some doubt; see the notes after the results.", "structure": {"cell": {"a": 24.737, "b": 5.818, "c": 7.145, "beta": 93.62}, "sites": [["Co", "4e", 0, 0.0514, 0.25], ["C", "8f", 0.0942, 0.3078, 0.3955], ["C", "8f", 0.107, 0.1382, 0.6689], ["C", "8f", 0.135, 0.2527, 0.5331], ["C", "8f", 0.1936, 0.2588, 0.5208], ["C", "8f", 0.2197, 0.4346, 0.4283], ["C", "8f", 0.225, 0.074, 0.5921], ["N", "8f", 0.0464, 0.2215, 0.4416], ["N", "8f", 0.0544, 0.1176, 0.6134], ["H", "8f", 0.0977, 0.3894, 0.2608], ["H", "8f", 0.1224, 0.0718, 0.8028], ["H", "8f", 0.1966, 0.4187, 0.8745], ["H", "8f", 0.2058, 0.0679, 0.1606]], "relaxed_in": "r²SCAN+rVV10", "starting_structure": "a measured one, of the deuterated compound, from the Crystallography Open Database"}, "values": {"refractive_index_at_long_wavelengths": 1.83, "electronic_permittivity": 3.37, "refractive_index_at_589_nm": 1.89, "refractive_index_at_589_nm_by_polarisation": {"along b": 1.72, "perpendicular to the ab plane": 1.78, "along a": 2.13}, "birefringence_at_long_wavelengths": 0.357, "birefringence_at_589_nm": 0.412, "abbe_number": 21, "onset_of_direct_absorption_at_1_per_μm_eV": 3.74, "onset_above_band_gap_eV": 0.05, "onset_of_direct_absorption_at_10_per_μm_eV": 4.0, "direct_absorption_at_589_nm_per_μm": 0, "efficiency_of_an_ideal_solar_cell_0.5_μm_thick_by_direct_absorption_percent": 0.4}, "ground_state": {"method": "r²SCAN+rVV10", "program": "dft", "energy_above_hull_meV_per_atom": 239, "magnetic_order": "antiferromagnetic"}, "notes_on_the_results": {"notes": ["Every transition is moved up by 1.64 eV, which makes the least direct gap 3.74 eV, as in HSE06. The band gap in HSE06 is 3.68 eV, and without phonons nothing is absorbed between the two.", "The transition across r²SCAN+rVV10's least direct gap, at Γ, is weak: its Kane energy 2|p|²/m is 0.03 eV, as a mean over polarisations. The first transition at that point whose mean Kane energy is 1 eV or more lies 1.29 eV higher.", "Some polarisation reaches 1 per μm at 3.74 eV, and at 3.88 eV all of them do, a spread of 0.14 eV. The first polarisation lies at 11° from a and the last along b, 90° apart.", "Up to 11 eV, the mean ε₂, smoothed, has 5 peaks, of which the lowest in energy and the most prominent are 1.3 at 4.2 eV, 5.3 at 5.4 eV, 3.2 at 6.4 eV and 3.8 at 7.0 eV.", "The remaining notes are on the crystal's structure and ground state.", "Its volume ends 12% smaller and its cell's b ends 13% shorter than in the measured structure from which it began, which is beyond the usual error."]}, "run_times": {"this_property": ["HSE06 single point with band energies (50 atoms, 15 k-points, bands at 5 k-points, spin-polarised): 99 s on 16 vCPUs (AMD EPYC).", "r²SCAN+rVV10 single point with independent-particle optics, 2 runs (50 atoms, 80 k-points, spin-polarised): 2.2 min (1 k-point for the optics, 76 empty bands) and 1.7 h (133 empty bands) on 16 vCPUs (AMD EPYC).", "Together these used 29 vCPU-hours."]}}